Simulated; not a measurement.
{"formula": "Ti3Nb2Si4", "space_group": "P2_1/c", "property": "orbital make-up of the electronic states", "method": {"name": "r²SCAN, with Löwdin's projections of the states", "program": "our DFT code", "known_error": "In our tests on 61 crystals, our DFT code and VASP agreed within 0.05 eV on a centre and 1 point on a share nine times in ten, but another choice of orbitals often changes a share by 10 to 60% of itself, and typically moves a centre by 0.1 eV, or by 0.3 for an early metal's d and 0.7 for a metal's p."}, "notes": ["Our DFT code projects the states on free atoms' orbitals, made orthogonal by Löwdin's method, and our own script averages over energy, so counts and shares are approximate.", "A shell's centre is the mean energy of the middle 80% of its filled states, over all its element's atoms, and its marks are the means around their 10% and 90% points. Its count includes its share of the bonds, so a formally empty shell has one too.", "Energies are from the Fermi level, and states are counted down to −17 eV. A shell may have gaps between its marks, so its centre is a mean and needn't be a level. Weight in a distant band can pull a mark far out, and the centre too.", "Densities of states are of both spins, and are converged to about 5%, except beside narrow peaks and in dips. Those at the Fermi level are averaged over about 0.1 eV, so beside a steep edge they take in its tail.", "The rest of the states lies in shells that aren't named, such as most elements' outer s, or in no orbital, as between the atoms. Most metals' empty p shells aren't projected on, so their neighbours' counts and shares take in part of that weight."], "caution": "The crystal's structure or ground state is in some doubt; see the notes after the results.", "structure": {"cell": {"a": 6.669, "b": 6.657, "c": 6.479, "beta": 109.17}, "sites": [["Ti", "2a", 0, 0, 0], ["Ti", "4e", 0.25, 0.1777, 0.7554], ["Nb", "4e", 0.3107, 0.672, 0.9421], ["Si", "4e", 0.0118, 0.6267, 0.1314], ["Si", "4e", 0.426, 0.0343, 0.1483]], "relaxed_in": "r²SCAN", "starting_structure": "a calculated one from the Alexandria database"}, "values": {"filled_shells": {"Ti 3d": {"electrons_per_atom": 3.1, "centre_eV": -2.04, "lower_mark_eV": -5.4, "upper_mark_eV": -0.6}, "Nb 4d": {"electrons_per_atom": 4.4, "centre_eV": -2.6, "lower_mark_eV": -6.2, "upper_mark_eV": -0.8}, "Si 3p": {"electrons_per_atom": 2.9, "centre_eV": -3.64, "lower_mark_eV": -6.7, "upper_mark_eV": -1.8}}, "states_at_the_fermi_level_per_eV_per_atom": 0.2, "mean_states_per_eV_per_atom_in_ranges_from_the_fermi_level": {"−1.5 to 0 eV": 0.57, "−0.3 to 0 eV": 0.24, "0 to 0.3 eV": 0.3, "0 to 1.5 eV": 0.66}, "shares_at_the_fermi_level_percent": {"Ti 3d": 48, "Nb 4d": 37, "Si 3p": 9, "the rest": 6}, "states_at_the_fermi_level_per_eV_per_atom_of_its_element": {"Ti 3d": 0.29, "Nb 4d": 0.34, "Si 3p": 0.04}}, "ground_state": {"method": "r²SCAN", "program": "our DFT code", "energy_above_hull_meV_per_atom": 6, "magnetic_order": "none"}, "notes_on_the_results": {"notes": ["Within 1.5 eV of the Fermi level the density of states, per eV and atom and averaged over about 0.1 eV, is highest (1.01) at +1.30 eV. Within 1.5 eV of the Fermi level it is lowest (0.19) at −0.05 eV.", "The remaining notes are on the crystal's structure and ground state.", "The crystal lies 6 meV per atom above another structure of this formula, one built by analogy with a form of Tb₂Ti₃Si₄, in space group P4_12_12."]}, "run_times": {"this_property": ["Our DFT code, r²SCAN single point with density of states (18 atoms, 6×6×6 k-mesh, 1,210-point k-mesh for the density of states): 76 s on 16 vCPUs (AMD EPYC)."]}}